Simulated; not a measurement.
{"property": "capture of carriers at a defect's level", "host": "silicon", "formula": "Si", "space_group": "Fd-3m", "defect": "Sn on a site of Si next to an interstitial C", "symbol": "Sn_Si–C_i", "level": "(0/-1)", "series": ["Capture at the levels of Sn_Si–C_i in silicon", "Capture at the (0/-1) level of Sn_Si in silicon, alone and with a neighbouring defect", "Capture at the (0/-1) level of C_i in silicon, alone and with a neighbouring defect"], "method": "Every value is calculated by DFT, and not measured, in our plane-wave PAW DFT code. Each is under its method's name: the screened hybrid HSE06; DD-r²SCAN, which is r²SCAN with a share of 1/ε∞ = 0.089 of unscreened exact exchange; the middle-range hybrid HISS; or plain r²SCAN, whose gap is too narrow. The cell has 216 sites, on r²SCAN's lattice, with a shifted 2×2×2 k-mesh and smooth cutoffs centred on 390 eV (HSE06, DD-r²SCAN, HISS and r²SCAN). Each charge's start came from a search of many sites, shapes and spins in r²SCAN and HSE06, on an earlier build. HSE06 relaxed those starts. To find two states that a downhill path joins, one charge's structure is then given the other charge and relaxed. Each method relaxed both states at those spins, and followed each along the line through the minima, with closed shells kept unpolarised. Lower electronic states were searched for at both minima's structures, and not at the other points. The points take a looser SCF tolerance than the default, which moved a test's energy by under 0.2 meV. Where the carrier leaves its orbital on the defect, the difference of the two curves is extended as a straight line. Levels have Kumagai and Oba's correction (Phys. Rev. B 89, 195205), and count from that method's own band edges. Cross-sections follow Alkauskas, Yan and Van de Walle (Phys. Rev. B 90, 075202), on each method's anharmonic curves. All take HSE06's electron–phonon coupling with the bands within 26 meV of the edge, uncorrected for the cell's charge, and a point charge's Sommerfeld factor at HSE06's harmonic mean mass. That analysis is by our own code. There is no spin–orbit coupling, dispersion term, vibrational entropy or narrowing of the gap by vibrations.", "lab_check": {"result": "This kind missed most of the marks that were set before it was compared with measurements. Only its levels passed. The figures are HSE06's, mostly for Si, Ge and GaN, and no gate oxide or silicon nitride was checked.", "levels": "Passed in HSE06 and DD-r²SCAN, and missed in the other two. 55 of 57 were found, and missed by 0.13 eV on average (10% of the gap), and by up to 0.67. DD-r²SCAN's missed by 0.13, HISS's by 0.18 and r²SCAN's by 0.28. Differences within a host missed by 0.14 eV, which is 90% of their mean size, though those over 0.2 eV had the right sign in 93% of pairs. The only three in oxides (Ga₂O₃ and ZnO) were all about 0.4 eV too shallow (34 to 71% of their depth). HSE06's gaps of GaN and AlN are 8% too narrow, and the other hybrids' 5 to 16% too wide. Oxides' gaps may be further off.", "relaxation_energies": "Missed. 20 were too large by 0.17 eV on average (53% of the measured mean), as an offset and not a factor, and the other hybrids' were larger still. In GaN about 0.07 eV of that comes from how the measured ones are defined. Changes within a host were good to 28%, and those over 0.1 eV had the right sign in 96% of pairs. Ten phonon energies were 37% too low, largely as they leave out the ions beyond the cell.", "light": "Missed. All 16 energies were too low, by 0.45 eV on average (17%; DD-r²SCAN's missed by 12% and HISS's by 11%) and by up to 1.3 in ZnO, though changes over 0.2 eV within a host all had the right sign. Ten widths in GaN were within 11% on average, but their order was unreliable.", "cross_sections": "Missed badly. 30 of 44 got a value. The 16 that release under three times their relaxation energy were off by a median factor of 10, and by up to 10⁵. The other 14 were off by a median factor of about 6,000, and by up to 10¹⁰ or more, nearly all too low, as were all 7 at attractive centres.", "barriers": "Missed. The cross-sections' own had a value for only 11, which missed by 0.02 eV on average, or as much as their size. Of the 16 classical barriers on the curves, 8 were under 0.1 eV, and the rest were 0.12 to 2.3 eV. So a high barrier or a small cross-section here doesn't show that the real capture is slow."}, "known_error": "A random sample, of 69 levels of 25 defects, was repeated in HSE06 in a cell about twice as large, at one k-point. In gaps over 2 eV the levels moved by 0.3% of the gap on average, the relaxation energies by 1.5% of their mean and the barriers by 5% of theirs. In narrower gaps those were 1.3%, 7% and 27%, the last mostly in a few cases. Cross-sections typically moved under twofold, but at worst by over 10⁵ (in Ge). By the later, fuller set of those repeats, about one in nine distances between the minima, and one in seven Huang–Rhys factors, moved by 10% or more. Searching 26 crossings in all coordinates changed their barriers by about 20% of their mean, and lowered 5 by over 0.1 eV. In a small cell, VASP's HSE06 repeated 172 sums of the two relaxation energies to 0.3% of their mean in the wider gaps, and to 0.5% in the narrower. In one more it ended in another electronic state, and was 55% higher. A barrier that rests on an extended curve is rough. Searching 61 defects again, with three times the random moves, found a lower state at 7 of their 183 stable charges (4%).", "definitions": "Q is the mass-weighted distance along the straight line from the higher charge's minimum (x = 0) to the lower's (x = 1). A charge's relaxation energy is its energy at the other's structure above its own minimum. Its phonon energy is from the cell's curvature along Q about that minimum, and its Huang–Rhys factor counts the phonons in its relaxation. A barrier on the curves is the least classical energy at which the two states meet, with the carrier at its band's edge. Tunnelling or a crossing off the line can make a real activation energy far lower, and a repulsive centre's field adds to it. Marcus's is (released − λ)²/4λ, for the mean relaxation energy λ, where the two are within twofold. A capture is inverted if it releases more than the final charge's relaxation energy. Light's energies are vertical ones, between the level and that band's edge. They're given where they lie in the gap and both charges keep the carrier on the defect, and don't show that it glows. A width is at half height, for a Gaussian. It takes one vibration along the line for all those in the cell, and so is narrower than they would give wherever soft and stiff ones both take part. A cross-section is for direct capture by many phonons alone, into one final structure, and is the coefficient over √(3kT/m), with the density-of-states mass. It leaves out capture through excited or hydrogen-like states, other vibrations, Auger capture and light, so a real one can be far larger. The carrier is taken to be in its band, though many oxides trap holes by themselves. A host's atom between the sites, with an empty site beside it, has sometimes just swung aside by about 1 Å, with its bonds whole. A small v is a vacancy.", "notes_with_values_in_HSE06_unless_they_name_another_method": ["Some of these results are doubtful; see the notes after them."], "band_gap_eV": {"HSE06": 1.14, "DD-r²SCAN": 1.15, "HISS": 1.42, "r²SCAN": 0.77}, "level_above_valence_band_eV": {"HSE06": 1.07, "DD-r²SCAN": 1.0, "HISS": 1.3, "r²SCAN": 0.76}, "distance_between_the_minima_u½Å": {"HSE06": 1.37, "DD-r²SCAN": 1.33, "HISS": 1.33, "r²SCAN": 1.24}, "longest_move_of_an_atom_Å": {"HSE06": 0.12, "DD-r²SCAN": 0.1, "HISS": 0.13, "r²SCAN": 0.09}, "states": [{"charge": 0, "net_spin_μB": 0, "structure_in_HSE06": "One C lies between the sites, with 3 Si at 1.73 to 1.79 Å. One Sn lies 0.32 Å from a 4-fold site of Si, with 4 Si at 2.55 to 2.67 Å. Those two atoms are 3.87 Å apart.", "relaxation_energy_eV": {"HSE06": 0.11, "DD-r²SCAN": 0.1, "HISS": 0.12, "r²SCAN": 0.09}, "phonon_energy_meV": {"HSE06": 22, "DD-r²SCAN": 22, "HISS": 24, "r²SCAN": 22}, "Huang_Rhys_factor": {"HSE06": 4.9, "DD-r²SCAN": 4.7, "HISS": 5.0, "r²SCAN": 3.9}}, {"charge": -1, "net_spin_μB": 1, "structure_in_HSE06": "One C lies between the sites, with 3 Si at 1.76 to 1.79 Å. One Sn lies 0.34 Å from a 4-fold site of Si, with 5 Si at 2.55 to 3.24 Å. Those two atoms are 3.76 Å apart. Of the host's other atoms, these have drawn apart: Si–Si from 2.36 to 3.09 Å.", "relaxation_energy_eV": {"HSE06": 0.08, "DD-r²SCAN": 0.08, "HISS": 0.09, "r²SCAN": 0.07}, "phonon_energy_meV": {"HSE06": 20, "DD-r²SCAN": 20, "HISS": 21, "r²SCAN": 19}, "Huang_Rhys_factor": {"HSE06": 4.3, "DD-r²SCAN": 4.2, "HISS": 4.3, "r²SCAN": 3.5}}], "electron_capture": {"reaction": "Sn_Si–C_i(0) + e⁻ → Sn_Si–C_i(-1)", "centre": "neutral", "energy_released_eV": {"HSE06": 0.07, "DD-r²SCAN": 0.15, "HISS": 0.12, "r²SCAN": 0.01}, "barrier_on_the_curves_eV": {"HSE06": 0.0, "DD-r²SCAN": 0.02, "HISS": 0.0, "r²SCAN": 0.01}, "Marcus's_barrier_eV": {"HSE06": 0.0, "DD-r²SCAN": 0.01, "HISS": 0.0, "r²SCAN": 0.01}, "emitted_light_eV": {"DD-r²SCAN": 0.07}, "absorbed_light_that_frees_the_carrier_eV": {"HSE06": 0.18, "DD-r²SCAN": 0.26, "HISS": 0.24, "r²SCAN": 0.1}, "direct_multiphonon_cross_section_at_300_K_cm²": {"HSE06": 3.4e-14, "DD-r²SCAN": 4.1e-14, "HISS": 4.8e-14, "r²SCAN": 9.1e-15}, "its_range_among_the_hybrids_in_decades": 0.1, "in_HSE06": {"coupling_eV_per_u½Å": 0.04, "coupling_taken_at": "Sn_Si–C_i(-1)", "Sommerfeld_factor_at_300_K": 1.0, "coefficient_at_300_K_cm³_per_s": 7e-07, "cross_section_cm²": {"150 K": 6.2e-14, "450 K": 2.3e-14}, "its_activation_energy_near_300_K_eV": -0.02}}, "hole_capture": {"reaction": "Sn_Si–C_i(-1) + h⁺ → Sn_Si–C_i(0)", "centre": "attractive", "energy_released_eV": {"HSE06": 1.07, "DD-r²SCAN": 1.0, "HISS": 1.3, "r²SCAN": 0.76}, "barrier_rests_on_an_extended_curve_in": "HSE06, DD-r²SCAN, HISS and r²SCAN", "barrier_on_the_curves_eV": {"HSE06": "1.5 to 2.4, by where the extension begins", "DD-r²SCAN": 1.57, "HISS": "over 1.4", "r²SCAN": "1.1 to 2.1, by where the extension begins"}, "Marcus's_barrier_eV": {"HSE06": 2.44, "DD-r²SCAN": 2.17, "HISS": "over 2.5", "r²SCAN": 1.52}, "emitted_light_eV": {"HSE06": 0.96, "DD-r²SCAN": 0.89, "HISS": 1.18, "r²SCAN": 0.67}, "its_width_at_0_K_eV": {"HSE06": 0.12, "DD-r²SCAN": 0.12, "HISS": 0.13, "r²SCAN": 0.11}, "absorbed_light_that_frees_the_carrier_eV": {"DD-r²SCAN": 1.08, "HISS": 1.39}, "doubts_on_the_cross_section": "An attractive centre often captures much faster through its hydrogen-like states.", "direct_multiphonon_cross_section_at_300_K_cm²": {"DD-r²SCAN": "under 1e-24"}, "in_HSE06": {"coupling_eV_per_u½Å": 0.0067, "coupling_taken_at": "Sn_Si–C_i(0)", "Sommerfeld_factor_at_300_K": 6.9}}, "agreement_between_methods": {"the_level_lies": {"in the gap's upper half": "HSE06, DD-r²SCAN, HISS and r²SCAN"}, "the_electron's_capture_is": {"not inverted": "HSE06 and r²SCAN", "inverted": "DD-r²SCAN and HISS"}, "the_hole's_capture_is": {"inverted": "HSE06, DD-r²SCAN, HISS and r²SCAN"}, "range_of_λ_among_the_hybrids_as_percent_of_its_mean": 13}, "atoms_in_HSE06": {"orbital_that_takes_the_carrier": "By Löwdin's projections at x = 0.5 and one k-point, which can make like atoms differ, it has 37% on Si1 (mostly p) and 7% on Si6 (mostly p), and 10% on the half of the atoms that is furthest from the defect.", "bonds_and_near_distances_that_change_most_Å_from_0_to_-1": ["Si2–Sn1 2.675 → 2.617", "Si1–Si2 2.638 → 2.678", "Si1–C1 1.734 → 1.763", "Si9–Si7 2.350 → 2.325", "Si10–Si8 2.350 → 2.325", "Si8–Si1 2.303 → 2.290"], "columns": "atom | place at x = 0, in Å from the defect's middle | move to x = 1, in Å | moments at x = 0 and 1, in μB", "nearest_atoms": ["Sn1 | -1.31 1.31 0.56 | 0.01 -0.01 -0.04 | 0.00 0.06", "C1 | 1.31 -1.31 -0.56 | -0.05 0.04 0.03 | 0.00 0.02", "Si1 | 1.03 -1.03 1.13 | -0.07 0.07 0.05 | 0.00 0.29", "Si2 | 0.12 -0.12 -1.18 | -0.03 0.03 -0.03 | 0.00 0.04", "Si3 | 2.52 -2.52 -1.07 | -0.05 0.05 0.04 | 0.00 0.01", "Si4 | -0.05 2.98 2.02 | 0.00 -0.03 -0.02 | 0.00 0.01", "Si5 | -2.98 0.05 2.02 | 0.03 0.00 -0.01 | 0.00 0.01", "Si6 | -2.86 2.86 -0.87 | -0.02 0.02 0.01 | 0.00 0.05", "Si7 | 2.60 0.32 2.14 | 0.03 -0.05 0.01 | 0.00 0.04", "Si8 | -0.32 -2.60 2.14 | 0.04 -0.03 0.01 | 0.00 0.04", "Si9 | 3.93 -1.19 3.34 | 0.03 0.00 0.02 | 0.00 0.03", "Si10 | 1.19 -3.93 3.34 | 0.00 -0.03 0.02 | 0.00 0.03"]}, "curves_in_HSE06": {"columns": "x | Q in u½Å | the cell's energy in eV above its own minimum, of Sn_Si–C_i(0) | of Sn_Si–C_i(-1). Brackets mark a point that the curve leaves out, as one charge's electrons are changing their state there or before it, and a dash one that wasn't obtained.", "points": ["-4.72 | -6.46 | 2.590 | –", "-3.47 | -4.75 | 1.400 | –", "-2.29 | -3.14 | 0.605 | (0.867)", "-1.13 | -1.54 | 0.144 | (0.365)", "0.00 | 0.00 | 0.000 | 0.084", "0.25 | 0.34 | 0.007 | 0.048", "0.50 | 0.68 | 0.028 | 0.022", "0.75 | 1.03 | 0.062 | 0.005", "1.00 | 1.37 | 0.109 | 0.000", "2.27 | 3.11 | 0.550 | 0.150", "3.52 | 4.82 | (1.282) | 0.616", "4.74 | 6.49 | (2.139) | 1.274", "6.86 | 9.40 | – | 3.108"]}, "host_crystal": {"primitive_cell_Å": ["0.0000 2.7221 -2.7221", "-2.7221 -2.7221 0.0000", "0.0000 2.7221 2.7221"], "supercell_matrix": [[-3, -6, -3], [-3, 0, 3], [-3, 0, -3]], "nearest_image_Å": 16.3, "means_over_directions_in_HSE06": {"optical_permittivity": 11.22, "static_permittivity": 11.2}, "masses_of_one_band_and_valley_in_HSE06": {"electron": {"density_of_states": 0.32, "harmonic_mean": 0.26}, "hole": {"density_of_states": 0.57, "harmonic_mean": 0.22}}}, "notes_on_the_results": {"notes_with_values_in_HSE06_unless_they_name_another_method": ["In HSE06 and r²SCAN the range of the hole's barrier includes an extension from a point at which two orbitals seem to mix, which tends to be too high."]}, "run_times": ["HSE06 relaxation and search for lower electronic states in our DFT code, 3 runs (217 atoms): 36 to 44 s each on one H100.", "HSE06 in our DFT code: both charges' relaxations, the points of both curves, and the searches for lower electronic states (217 atoms): 395 s on one H100.", "HSE06 relaxation of the perfect supercell, and band edges in the primitive cell, in our DFT code (216 atoms): 16 s on one H200.", "HSE06 electron–phonon couplings with the band edges in our DFT code (217 atoms): 332 s on one H100.", "DD-r²SCAN in our DFT code: both charges' relaxations, the points of both curves, and the searches for lower electronic states (217 atoms): 519 s on one H100.", "DD-r²SCAN relaxation of the perfect supercell, and band edges in the primitive cell, in our DFT code (216 atoms): 20 s on one H200.", "HISS in our DFT code: both charges' relaxations, the points of both curves, and the searches for lower electronic states (217 atoms): 501 s on one H100.", "HISS relaxation of the perfect supercell, and band edges in the primitive cell, in our DFT code (216 atoms): 29 s on one H200.", "r²SCAN in our DFT code: both charges' relaxations, the points of both curves, and the searches for lower electronic states (217 atoms): 2,911 s on 32 vCPUs (Intel Xeon 6975P-C).", "r²SCAN relaxation of the perfect supercell, and band edges in the primitive cell, in our DFT code (216 atoms): 44 s on 32 vCPUs (AMD EPYC)."]}